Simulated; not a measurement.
{"formula": "Eu2Mn5Al12", "space_group": "R-3m", "property": "dilute substitutional solute", "of": {"solute": "Fe"}, "method": {"name": "r²SCAN supercell, relaxed in a fixed cell and corrected for its strain", "program": "dft", "known_error": "In pure non-magnetic metals, plain r²SCAN missed 22 measured heats of solution by 0.13 eV on average and up to 0.5, 32 changes of volume by 0.6 Å³ and up to 3.8, with transition metals' the worst, and 18 bindings with a vacancy by 0.07 eV and up to 0.2, and all three heats at saturation were 0.3 to 0.7 eV too high; no compound was checked; no magnet was checked in this functional."}, "notes": ["An element's sites are numbered in the order in which the structure lists them.", "The remaining notes are on the crystal's structure and ground state.", "r²SCAN puts Eu's filled 4f levels too high, which narrows the gap of a compound of divalent Eu or closes it, and its volume can be 5% too small.", "r²SCAN can give a metal moments that are too large, or that the real one lacks, and can choose the wrong order."], "caution": "Some of these results are doubtful; see the notes after them.", "structure": {"cell": {"a": 9.122, "c": 13.348}, "sites": [["Eu", "6c", 0, 0, 0.3459], ["Mn", "6c", 0, 0, 0.0989], ["Mn", "9d", 0.5, 0, 0.5], ["Al", "18f", 0.285, 0, 0], ["Al", "18h", 0.1574, 0.8426, 0.1827]], "relaxed_in": "r²SCAN", "starting_structure": "a calculated one from the Materials Project"}, "values": {"replaces": "Mn", "site": ["Mn", "9d", 0.5, 0, 0.5], "heat_of_solution_from_its_element_eV": -0.37, "chemical_potential_of_the_replaced_atom_for_that_heat_from_its_element_eV": -0.49, "heat_of_solution_at_saturation_eV": 0.23, "change_of_volume_Å3_per_solute_atom": -3.3, "solute_moment_μB": 2.0}, "ground_state": {"method": "r²SCAN", "program": "dft", "energy_above_hull_meV_per_atom": 19, "magnetic_order": "ferrimagnetic", "kind_of_order_is_decided_in_this_method": false}, "notes_on_the_results": {"notes": ["Those differ slightly, which adds to the error of any difference between the runs, and can by itself fail a check.", "One atom of Fe took the place of one of Mn or Al or Eu in a ferrimagnetic supercell of 76 atoms that repeats every 11.4 Å, and the atoms were relaxed in the fixed cell. Each of eight unlike sites was calculated.", "Its heat of solution on Mn2 is −0.37 eV, counted from ferromagnetic bcc Fe (space group Im-3m), so dissolving it gives off heat. That is for the growth of the host that favours the solute most, with a chemical potential, counted from the element at 0 K, of −0.49 eV for Mn, in equilibrium with solid Mn₃Al₅ from Alexandria and solid MnAl from the Materials Project. The heat would be −0.32 eV on Mn1, −0.19 eV on Mn1, 0.21 eV on Al1, 0.24 eV on Al2, 0.36 eV on Al2, 2.39 eV on Eu and 2.53 eV on Eu, in the growth that favours each. At saturation the heat on Mn2 is 0.23 eV, with chemical potentials, counted from the elements at 0 K, of −0.61 eV for Fe and −0.49 eV for Mn, in equilibrium with solid EuAl₂ from the Materials Project, solid Mn₃Al₅ from Alexandria, solid MnAl from the Materials Project and solid EuFe₂Al₈ from the Materials Project. That heat depends on how stable solid Mn₃Al₅ really is, for which only a predicted structure was used. The higher the heat at saturation, the less dissolves. r²SCAN puts the magnetic metal Fe too low in energy beside many of its compounds, so a heat that is counted from it may be some tenths of an eV too high, above all where the solute loses its moment.", "With the Fe on Mn2, relaxing moves the nearest atoms: 8 Al by 0.03 Å inwards on average; 2 Mn by 0.01 Å outwards. The Fe ends 0.03 Å off the site, and as nearest neighbours has 8 Al at 2.53 to 2.60 Å and 2 Mn at 2.76 to 2.84 Å. By the cell's stress and the host's bulk modulus, each atom of Fe would shrink the crystal by 3.3 Å³, or 19% of a mean atom's volume. The Fe has a moment of 2.01 μB, along the host's. It changes the crystal's net moment by −0.75 μB.", "On Mn1 the Fe would change the volume by +1.0 Å³, has a moment of 2.70 μB along the host's, and has 4 Mn at 2.61 to 2.77 Å and 9 Al at 2.69 to 2.90 Å. On Mn1 it would change the volume by −2.5 Å³, has a moment of 2.54 μB along the host's, and has 4 Mn at 2.67 to 2.79 Å and 9 Al at 2.68 to 2.89 Å. On Al1 it would change the volume by −2.3 Å³, has a moment of 2.47 μB along the host's, and has 6 Al at 2.48 to 2.75 Å and 4 Mn at 2.58 to 2.90 Å. On Al2 it would change the volume by −2.4 Å³, has a moment of 2.66 μB along the host's, and has 3 Mn at 2.58 to 2.78 Å and 6 Al at 2.63 to 2.75 Å. On Eu it would change the volume by −6.8 Å³, ends 1.33 Å off the site, has a moment of 2.81 μB against the host's, and has 6 Al at 2.65 to 2.92 Å and 1 Eu at 2.87 Å.", "No site between the atoms was calculated. Each cell was relaxed again after the Fe had been pushed 0.3 Å off its place, so that no symmetry could hold it. That lowered the cell's energy by 0.03 eV for the lone Fe on Eu, and the results above are for that form. A lower form may still have been missed. Zero-point motion and the entropy of vibrations are left out.", "The remaining notes are on the crystal's structure and ground state.", "The magnetic order is undecided, since the lowest states are too close to rank with confidence.", "In its magnetic order, a distortion shifts atoms by up to 0.08 Å, which is averaged out in the structure that is given."]}, "run_times": {"this_property": ["Choice of a supercell: 3 s on 16 vCPUs (AMD EPYC).", "r²SCAN single point, 27 runs (spin-polarised): from 34 s (19 atoms, 500 k-points) to 23 min (76 atoms, 5×5×5 k-mesh) on 16 vCPUs, summing to 2.3 h.", "r²SCAN relaxation in a fixed cell, 2 runs (76 atoms, 3×3×3 k-mesh, spin-polarised): 34 min (17 steps) and 64 min (11 steps) on 16 vCPUs.", "r²SCAN single point, 3 runs (76 atoms, spin-polarised): from 5.6 min (3×3×3 k-mesh) to 29 min (5×5×5 k-mesh) on 16 vCPUs (Intel Xeon), summing to 41 min.", "r²SCAN relaxation in a fixed cell, 25 runs (76 atoms, 3×3×3 k-mesh, spin-polarised): from 1.8 min (2 steps) to 13 min (6 steps) on 16 vCPUs, summing to 2.8 h.", "Together these used 118 vCPU-hours.", "Its runs, timed or not, include those on the perfect crystal, but not any shared ones behind its elements' energies and its competing phases."]}}